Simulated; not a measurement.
{"formula": "MoO3", "space_group": "Pnma", "property": "the optical frequencies, with the atoms that move in each", "method": {"name": "lattice dynamics at Γ, starting from the crystal as relaxed in LDA", "program": "our DFT code", "run_in": "LDA", "as_run": ["Our DFT code calculated the vibrations at Γ by perturbation theory in LDA, for the relaxed crystal."], "in_general": "The harmonic frequencies at the zone centre of the primitive cell are calculated in the ground state's own method and magnetic order, for a metal or an insulator. They leave out the longitudinal shift, anharmonicity and the rest of the zone, so they can't show that a crystal is stable. Against 15 or more crystals' measurements, r²SCAN's and HSE06's highest frequency was typically 2 or 3% off, more if soft. Our DFT code gives the force constants, or VASP the forces on displaced atoms, from which our own scripts take them. The scripts impose the crystal's symmetry and the acoustic sum rule, and find the modes."}, "notes": ["Our DFT code calculated the vibrations at Γ by perturbation theory in LDA, for the relaxed crystal."], "values": {"lowest_optical_vibration_at_Γ_in_cm⁻¹": 46, "highest_vibration_at_Γ_without_the_longitudinal_shift_in_cm⁻¹": 1045}, "structure": {"cell": {"a": 13.693, "b": 3.667, "c": 3.819}, "sites": [["Mo", "4c", 0.1043, 0.25, 0.0641], ["O", "4c", 0.0871, 0.25, 0.5207], ["O", "4c", 0.2258, 0.25, 0.0282], ["O", "4c", 0.4339, 0.25, 0.498]], "relaxed_in": "LDA", "starting_structure": "a measured one from the Crystallography Open Database"}, "notes_on_the_results": {"notes": ["Optical vibrations at Γ in cm⁻¹, each with the element that has the largest share of its kinetic energy: 46 (67% Mo), 50 (69% Mo), 55 (71% Mo), 77 (72% Mo), 94 (79% Mo), 105 (73% Mo), 123 (86% Mo), 148 (70% Mo), 154 (70% Mo), 177 (100% O), 195 (90% O), 207 (85% O), 222 (95% O), 233 (99% O), 239 (97% O), 239 (70% O), 256 (98% O), 256 (86% O), 272 (98% O), 272 (87% O), 277 (89% O), 312 (81% O), 316 (84% O), 321 (81% O), 322 (89% O), 337 (95% O), 349 (93% O), 349 (93% O), 351 (95% O), 413 (82% O), 454 (92% O), 455 (91% O), 475 (85% O), 554 (96% O), 554 (96% O), 652 (98% O), 652 (98% O), 734 (92% O), 734 (92% O), 736 (92% O), 740 (92% O), 991 (88% O), 1034 (85% O), 1037 (85% O), 1045 (85% O). In a polar crystal these are the transverse frequencies.", "Each element's frequency in cm⁻¹, if one of its atoms moved in every primitive cell, all in step, with the other atoms held, as a root mean square over sites and directions: Mo 307 and O 505. That leaves out the forces between an atom and its own copies, the nearest 3.7 Å away, so an atom that moved alone could be far faster. The root mean square of all the frequencies at Γ, with the three acoustic ones as zero, is 464 cm⁻¹."]}, "run_times": {"this_calculation": ["Our DFT code, LDA DFPT Γ-point phonons with their ground state (16 atoms, 100 k-points): 40 s on 16 vCPUs (AMD EPYC)."]}}